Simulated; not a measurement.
{"formula": "Ce3Ag4Sn4", "space_group": "Immm", "property": "altermagnetism and spin splitting", "method": {"name": "r²SCAN", "program": "dft", "known_error": "Its classing of a given order agreed with a second analysis for all 137 antiferromagnets in our tests, so it is as sure as the calculated order and structure."}, "notes": ["These values belong to the calculated collinear order, which may well not be the real one, and another order would have others.", "The values leave out spin–orbit coupling.", "The remaining notes are on the crystal's structure and ground state.", "r²SCAN leaves the 4f electron of trivalent Ce at the Fermi level, which can make an insulator a metal. A partly filled 4f shell has several states in r²SCAN, and a calculation can end in one that is up to 0.1 eV per atom above the lowest.", "r²SCAN can give a metal moments that are too large, or that the real one lacks, and can choose the wrong order."], "values": {"is_altermagnet": false, "largest_spin_moment_within_a_sphere_μB": 1.07}, "structure": {"cell": {"a": 4.717, "b": 7.391, "c": 15.652}, "sites": [["Ce", "2a", 0, 0, 0], ["Ce", "4j", 0.5, 0, 0.3689], ["Ag", "8l", 0, 0.3073, 0.3311], ["Sn", "4h", 0, 0.193, 0.5], ["Sn", "4i", 0, 0, 0.2161]], "relaxed_in": "r²SCAN", "starting_structure": "a calculated one from the Materials Project"}, "ground_state": {"method": "r²SCAN", "program": "dft", "energy_above_hull_meV_per_atom": 0, "magnetic_order": "antiferromagnetic"}, "notes_on_the_results": {"notes": ["In the calculated order, spins are parallel out to 4.23 Å, and opposed in all of the Ce1–Ce1 pairs at 4.72 Å and in all of the Ce2–Ce2 pairs at 4.72 Å. An element's sites are numbered as they come in the structure. The real crystal's pattern can be another.", "It isn't an altermagnet, since a translation takes one spin's atoms to the other's, which makes the two spins' bands the same at every k-point. None of the orders that were searched is one."]}}